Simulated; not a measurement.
{"material": "amorphous Zr₀.₇Ti₀.₃O₂ on Ge", "family": "amorphous insulators on silicon, germanium and other cubic channels", "design": {"channel": "Ge", "host": "Zr", "guest": "Ti", "share": 0.3, "nitrogen": 0}, "what": "one cell of amorphous Zr₀.₇Ti₀.₃O₂", "formula": "Ti10Zr23O66", "method": "Quenched from the melt with the learned potential PET-MAD, which also gave the vibrations, and relaxed with its cell in r²SCAN (our DFT code). The gap with vibrations is from one snapshot, so its difference from the gap at rest is noisy. A gap is at Γ. It passes over one filled level for every 20 anions, and up to as many empty ones that are spread over fewer than ten atoms. The optical permittivity is from r²SCAN in VASP.", "check_against_measurements": {"summary": "This method failed its check, against internal photoemission from one group on 12 channels and photoemission from seven groups on silicon. Between channels, a change in the insulator's conduction edge over the channel's valence edge was 0.68 eV off (root mean square), where 0.5 was allowed and predicting no change gives 0.70. A change of insulator was 0.69 eV off for electrons, against 0.64, and 0.87 for holes, against 0.92. Without silica, both were about twice as far off as predicting no change. Against internal photoemission, the conduction edges of insulators other than silica lay 0.5 eV too low on silicon, on average, and 0.5 eV too high on germanium. Barriers for holes were 0.7 eV too high on average, and Al₂O₃'s and HfO₂'s on silicon 0.9 to 2.3 eV too high. Nine of the alloy channels weren't compared, SiGe among them. The channel's gap, which the barrier for electrons subtracts, is unchecked, as are the density, the permittivity and the bonds.", "properties": {}}, "caveats": ["By our own rule, a cell is partly crystallised if its cations' strongest Bragg peak is over half a perfect crystal's. Glassy ones have 0.15 to 0.4 of it, and some lie between.", "The hybrid's gaps of these glasses can miss those of real films by about 2 eV either way. Silica's is 9.9 eV against a measured 8.9 (Afanas'ev and Stesmans, 2000)."], "quench_ps": 14.1, "partly_crystallised": false, "density_g_cm3": 5.026, "optical_permittivity_zz": 4.919, "gap_ev": {"r2scan": 3.675, "hse06": 4.908, "dielectric_dependent_pbe0": 5.218, "dielectric_dependent_pbe0_with_vibrations": 4.867}, "cations": {"Ti": {"anions_around": 5.8, "median_bond_angstrom": 1.933}, "Zr": {"anions_around": 6.87, "median_bond_angstrom": 2.155}}, "largest_force_left_ev_angstrom": 0.029, "structure_from_learned_potential": {"lattice_angstrom": [[10.626, 0.0, 0.0], [0.0, 10.626, 0.0], [0.0, 0.0, 10.626]], "sites_fractional": [["O", 0.0725, 0.559, 0.1751], ["Ti", 0.2069, 0.8248, 0.5186], ["Zr", 0.748, 0.4383, 0.4127], ["O", 0.7205, 0.2284, 0.958], ["O", 0.1031, 0.6943, 0.4849], ["O", 0.3669, 0.758, 0.4945], ["O", 0.3893, 0.5304, 0.3601], ["Ti", 0.3122, 0.8825, 0.1916], ["O", 0.2752, 0.5687, 0.6552], ["O", 0.355, 0.7231, 0.8809], ["Zr", 0.3109, 0.0193, 0.7299], ["O", 0.446, 0.9246, 0.2922], ["O", 0.412, 0.1176, 0.8784], ["O", 0.9465, 0.1291, 0.9453], ["O", 0.8732, 0.0875, 0.4505], ["Zr", 0.2117, 0.5979, 0.3172], ["O", 0.0937, 0.9606, 0.483], ["O", 0.5783, 0.3234, 0.3658], ["Zr", 0.3872, 0.5622, 0.0077], ["O", 0.8935, 0.8479, 0.3981], ["O", 0.5447, 0.1146, 0.5103], ["Zr", 0.6053, 0.9377, 0.148], ["O", 0.0212, 0.3785, 0.9259], ["O", 0.7136, 0.7331, 0.8046], ["Zr", 0.7038, 0.5777, 0.0812], ["O", 0.6618, 0.9401, 0.3726], ["O", 0.2824, 0.446, 0.1555], ["O", 0.0301, 0.2964, 0.167], ["Zr", 0.5271, 0.2953, 0.9355], ["O", 0.1446, 0.476, 0.4419], ["Ti", 0.1161, 0.6805, 0.058], ["Zr", 0.4291, 0.3544, 0.2553], ["O", 0.3224, 0.9947, 0.5282], ["O", 0.0005, 0.0846, 0.6836], ["O", 0.8085, 0.4118, 0.0741], ["O", 0.6275, 0.4882, 0.5722], ["O", 0.0805, 0.7782, 0.9116], ["Zr", 0.45, 0.5859, 0.5509], ["O", 0.8902, 0.9035, 0.8728], ["O", 0.101, 0.2166, 0.4742], ["O", 0.4255, 0.2113, 0.1056], ["Zr", 0.9841, 0.5693, 0.5754], ["Ti", 0.5592, 0.2788, 0.5872], ["O", 0.6549, 0.4742, 0.8751], ["O", 0.7098, 0.7816, 0.1694], ["Zr", 0.0274, 0.9309, 0.2942], ["Ti", 0.9108, 0.7256, 0.8274], ["O", 0.2509, 0.1917, 0.6809], ["Zr", 0.9268, 0.2376, 0.5688], ["Zr", 0.2286, 0.3551, 0.5606], ["O", 0.5347, 0.4409, 0.1008], ["Zr", 0.7798, 0.0691, 0.8409], ["O", 0.9114, 0.7656, 0.6501], ["O", 0.6886, 0.1061, 0.1868], ["Zr", 0.8491, 0.2235, 0.1275], ["O", 0.0726, 0.3594, 0.6741], ["O", 0.8653, 0.6211, 0.9645], ["O", 0.4172, 0.3863, 0.5832], ["O", 0.7322, 0.269, 0.5359], ["O", 0.2033, 0.2504, 0.9832], ["Zr", 0.8398, 0.4027, 0.8782], ["Ti", 0.1204, 0.3931, 0.0753], ["O", 0.5947, 0.7358, 0.4867], ["Zr", 0.0815, 0.2185, 0.8162], ["O", 0.9489, 0.0437, 0.1654], ["Ti", 0.307, 0.1167, 0.0114], ["O", 0.5767, 0.2494, 0.7485], ["Zr", 0.5041, 0.9108, 0.495], ["Ti", 0.6693, 0.5773, 0.7345], ["O", 0.5522, 0.6704, 0.0058], ["Ti", 0.2152, 0.6698, 0.7817], ["Zr", 0.0325, 0.9593, 0.9938], ["Zr", 0.9124, 0.9414, 0.585], ["O", 0.3216, 0.2531, 0.3889], ["O", 0.0273, 0.817, 0.1386], ["O", 0.7006, 0.5648, 0.2717], ["O", 0.8322, 0.6136, 0.4633], ["Zr", 0.7372, 0.7454, 0.3622], ["O", 0.8074, 0.2844, 0.3], ["O", 0.2795, 0.7036, 0.1313], ["Zr", 0.5367, 0.8092, 0.8615], ["O", 0.8654, 0.2558, 0.7583], ["O", 0.1921, 0.5614, 0.9487], ["O", 0.2039, 0.8046, 0.3177], ["O", 0.218, 0.9721, 0.0722], ["Ti", 0.2257, 0.1108, 0.4269], ["O", 0.9196, 0.408, 0.4891], ["O", 0.1724, 0.0427, 0.8651], ["O", 0.8395, 0.5262, 0.7205], ["O", 0.4783, 0.9175, 0.7066], ["O", 0.2044, 0.0377, 0.2801], ["O", 0.4025, 0.4206, 0.8881], ["O", 0.214, 0.8361, 0.6944], ["Zr", 0.6978, 0.1366, 0.3829], ["O", 0.5127, 0.6531, 0.7184], ["O", 0.651, 0.9586, 0.9473], ["O", 0.0496, 0.6182, 0.7541], ["O", 0.7535, 0.0048, 0.6691], ["O", 0.4419, 0.9033, 0.0567]]}, "structure_after_r2scan": {"lattice_angstrom": [[10.879, -0.148, 0.279], [-0.148, 10.483, -0.193], [0.279, -0.193, 10.538]], "sites_fractional": [["O", 0.0737, 0.568, 0.1812], ["Ti", 0.2117, 0.824, 0.5167], ["Zr", 0.7517, 0.4358, 0.4105], ["O", 0.7159, 0.2229, 0.9549], ["O", 0.1063, 0.6931, 0.481], ["O", 0.3722, 0.7553, 0.5099], ["O", 0.3912, 0.5306, 0.3632], ["Ti", 0.3183, 0.8905, 0.192], ["O", 0.2741, 0.564, 0.6574], ["O", 0.3508, 0.7215, 0.8766], ["Zr", 0.3092, 0.0197, 0.7303], ["O", 0.4536, 0.9279, 0.2899], ["O", 0.4054, 0.1213, 0.8756], ["O", 0.9435, 0.1307, 0.9463], ["O", 0.8818, 0.0819, 0.4424], ["Zr", 0.2187, 0.5946, 0.3157], ["O", 0.0969, 0.9577, 0.4876], ["O", 0.5792, 0.3222, 0.3631], ["Zr", 0.3821, 0.5624, 0.005], ["O", 0.8982, 0.8434, 0.3947], ["O", 0.5464, 0.1129, 0.5059], ["Zr", 0.6066, 0.9295, 0.1453], ["O", 0.0134, 0.3792, 0.9288], ["O", 0.7123, 0.731, 0.8035], ["Zr", 0.6897, 0.5776, 0.0817], ["O", 0.6668, 0.9325, 0.3709], ["O", 0.2801, 0.4521, 0.1595], ["O", 0.0209, 0.3066, 0.1646], ["Zr", 0.5302, 0.2952, 0.9324], ["O", 0.1485, 0.4717, 0.4427], ["Ti", 0.1212, 0.6898, 0.0669], ["Zr", 0.4349, 0.3595, 0.2608], ["O", 0.3248, 0.9915, 0.528], ["O", 0.989, 0.0818, 0.6876], ["O", 0.7988, 0.4134, 0.0751], ["O", 0.6286, 0.4834, 0.5712], ["O", 0.0772, 0.7752, 0.9197], ["Zr", 0.4549, 0.5864, 0.554], ["O", 0.8936, 0.8998, 0.8813], ["O", 0.1013, 0.2118, 0.4727], ["O", 0.4189, 0.2176, 0.1061], ["Zr", 0.981, 0.5723, 0.57], ["Ti", 0.5579, 0.2834, 0.5819], ["O", 0.6552, 0.4684, 0.8794], ["O", 0.7093, 0.773, 0.1653], ["Zr", 0.019, 0.9611, 0.3027], ["Ti", 0.9089, 0.7228, 0.8293], ["O", 0.2444, 0.1892, 0.6732], ["Zr", 0.9262, 0.2397, 0.5667], ["Zr", 0.2297, 0.3631, 0.5633], ["O", 0.5302, 0.4459, 0.102], ["Zr", 0.7868, 0.0646, 0.8404], ["O", 0.9151, 0.7616, 0.6509], ["O", 0.6922, 0.0993, 0.1838], ["Zr", 0.8447, 0.2278, 0.1178], ["O", 0.0684, 0.3565, 0.6736], ["O", 0.8542, 0.6174, 0.9602], ["O", 0.4176, 0.3866, 0.5837], ["O", 0.7333, 0.2652, 0.5328], ["O", 0.1971, 0.2596, 0.9779], ["Zr", 0.8414, 0.4097, 0.8779], ["Ti", 0.117, 0.4009, 0.0733], ["O", 0.5954, 0.731, 0.4861], ["Zr", 0.0763, 0.2183, 0.8129], ["O", 0.9493, 0.0545, 0.1647], ["Ti", 0.2994, 0.1316, 0.0128], ["O", 0.5709, 0.2542, 0.7423], ["Zr", 0.5048, 0.9076, 0.4968], ["Ti", 0.6686, 0.5723, 0.7379], ["O", 0.5449, 0.671, 0.0028], ["Ti", 0.21, 0.6706, 0.786], ["Zr", 0.036, 0.9626, 0.9958], ["Zr", 0.9122, 0.9344, 0.5831], ["O", 0.3238, 0.2539, 0.3938], ["O", 0.0441, 0.8336, 0.1537], ["O", 0.6979, 0.5599, 0.2741], ["O", 0.8329, 0.6132, 0.4601], ["Zr", 0.7404, 0.7414, 0.3594], ["O", 0.8091, 0.2796, 0.2986], ["O", 0.2798, 0.7105, 0.1254], ["Zr", 0.5319, 0.8105, 0.8607], ["O", 0.8593, 0.2561, 0.7558], ["O", 0.1889, 0.5607, 0.9502], ["O", 0.2387, 0.798, 0.3283], ["O", 0.2282, 0.9779, 0.0637], ["Ti", 0.2296, 0.1104, 0.4369], ["O", 0.9206, 0.4067, 0.4846], ["O", 0.1629, 0.0447, 0.8616], ["O", 0.836, 0.5262, 0.7175], ["O", 0.4746, 0.9178, 0.7055], ["O", 0.2094, 0.0338, 0.2833], ["O", 0.4053, 0.4149, 0.889], ["O", 0.213, 0.8353, 0.6979], ["Zr", 0.704, 0.1293, 0.3819], ["O", 0.5158, 0.6464, 0.7249], ["O", 0.652, 0.9551, 0.9442], ["O", 0.0461, 0.6167, 0.752], ["O", 0.7536, 0.994, 0.6685], ["O", 0.4473, 0.8976, 0.0544]]}, "run_times": ["r²SCAN and HSE06 on the channel's crystal in our DFT code (8 atoms): 44 s on 16 vCPUs (Intel Xeon).", "melt, quench and vibrations of the glass with PET-MAD, 6 runs (99 atoms): 1,515 to 1,631 s each on 4 vCPUs (AMD EPYC).", "r²SCAN relaxation of the glass in our DFT code, 6 runs (99 atoms): 95 to 451 s each on 16 vCPUs (AMD EPYC, Intel Xeon).", "levels of the glass in our DFT code, once with HSE06 and twice with dielectric-dependent PBE0, 6 runs (99 atoms): 178 to 382 s each on 16 vCPUs (AMD EPYC, Intel Xeon).", "melt and quench of the insulator on the channel with PET-MAD, 10 runs (224 atoms): 711 to 2,291 s each on 16 vCPUs (AMD EPYC, Intel Xeon).", "r²SCAN relaxation of the stack in our DFT code, 10 runs (224 atoms): 190 to 788 s each on 16 vCPUs (AMD EPYC, Intel Xeon)."]}